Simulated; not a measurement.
{"formula": "SrMg2Ga2N4", "space_group": "Cm", "property": "band gap", "method": {"name": "HSE06, without phonons or spin–orbit coupling, but for the values that name the coupling", "program": "dft", "known_error": "In our tests on 150 semiconductors to which it gave 1 to 4 eV, HSE06 missed the measured gap by 0.3 eV on average, and was up to about 1 eV too narrow in ionic ones."}, "values": {"band_gap_eV": 2.99, "gap_type": "direct", "valence_top_at": "Γ", "conduction_bottom_at": "Γ", "least_direct_gap_eV": 2.99, "band_gap_with_spin_orbit_eV": 2.98}, "structure": {"cell": {"a": 11.745, "b": 3.339, "c": 8.31, "beta": 134.86}, "sites": [["Sr", "2a", 0, 0, 0], ["Mg", "2a", 0.1823, 0, 0.5488], ["Mg", "2a", 0.6424, 0, 0.8178], ["Ga", "2a", 0.3727, 0, 0.1779], ["Ga", "2a", 0.8181, 0, 0.4563], ["N", "2a", 0.2605, 0, 0.8577], ["N", "2a", 0.4048, 0, 0.6373], ["N", "2a", 0.5976, 0, 0.3474], ["N", "2a", 0.785, 0, 0.1925]], "relaxed_in": "r²SCAN", "starting_structure": "a calculated one from the Materials Project"}, "ground_state": {"method": "r²SCAN", "program": "dft", "energy_above_hull_meV_per_atom": 0, "band_gap_eV": 2.31, "magnetic_order": "none"}, "notes_on_the_results": {"notes": ["The gap with spin–orbit coupling is HSE06's, less the 0.01 eV that the coupling takes from the gap in r²SCAN on this structure."]}, "run_times": {"this_property": ["HSE06 single point with band energies (9 atoms, 81 k-points, bands at 5 k-points): 18 s on 16 vCPUs (AMD EPYC).", "r²SCAN+SOC single point with band energies (9 atoms, 81 k-points, with a search for the band edges over many further k-points): 18 s on 16 vCPUs (AMD EPYC).", "Together these used 9.6 vCPU-minutes.", "Of these, the runs added for a study of the band edges with spin–orbit coupling (methods run: r²SCAN+SOC) used 4.8 vCPU-minutes.", "A calculation may also rest on runs that weren't added for it."]}}